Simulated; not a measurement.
{"formula": "BaAuSi", "space_group": "P2_13", "property": "relaxed structure and formation energy", "method": {"name": "r²SCAN", "program": "our DFT code", "known_error": "On alloys and other crystals with few anions or none in our tests, it missed measured formation enthalpies by 0.05 eV per atom and volumes by 1.5% on average. Its competing phases and elements may have used any of our builds. Put on one zero, their energies agreed within 0.13 meV per atom in nine of ten, but about one magnetic run in fifty ended in another state."}, "notes": ["A learned potential took the relaxation's first steps, and DFT finished it. No distortion of lower symmetry was looked for, except any that an order of spins or orbitals brings, so the crystal may be unstable against one.", "The values with spin–orbit coupling rest on a further run, with no atom moved. All the others leave it out. In our tests on six compounds, our DFT code and VASP differed by 0.01 eV per atom on average in the coupling's effect on the formation energy.", "The hull is built from a list of measured and predicted phases of these elements, in the same method. Most of those were relaxed by a learned potential and then loosely by DFT, which in a few left the potential's cell as it was.", "In our tests the cohesive energies of 22 transition metals missed by 0.4 eV per atom on average, and a compound carries its elements' errors in proportion.", "The states at the Fermi level are averaged over about 0.1 eV.", "The formation energy is relative to bcc Ba, fcc Au and diamond Si."], "structure": {"cell": {"a": 6.824}, "sites": [["Ba", "4a", 0.1123, 0.1123, 0.1123], ["Au", "4a", 0.4005, 0.4005, 0.4005], ["Si", "4a", 0.8309, 0.8309, 0.8309]], "relaxed_in": "r²SCAN", "before_relaxation": {"source": "a calculated one from the Alexandria database", "space_group": "P2_13", "cell": {"a": 6.872}, "sites": [["Ba", "4a", 0.1095, 0.1095, 0.1095], ["Au", "4a", 0.4013, 0.4013, 0.4013], ["Si", "4a", 0.8289, 0.8289, 0.8289]]}}, "values": {"formation_energy_eV_per_atom": -0.698, "energy_above_hull_meV_per_atom": 13, "cohesive_energy_eV_per_atom": 4.07, "band_gap_eV": 0.0, "states_at_fermi_level_per_eV_per_atom": 0.34, "unenhanced_sommerfeld_coefficient_mJ_per_K2_per_mol_of_atoms": 0.8, "density_g_per_cm3": 7.57, "volume_Å3_per_atom": 26.49, "magnetic_order": "none", "formation_energy_with_spin_orbit_eV_per_atom": -0.719, "band_gap_with_spin_orbit_eV": 0.0, "states_at_fermi_level_with_spin_orbit_per_eV_per_atom": 0.35, "dimensions_of_bonding": 3, "is_polar": false, "nearest_neighbours_Å": {"Au–Si": 2.47, "Ba–Si": 3.33}, "neighbours": {"Ba": "4 Si (1 at 3.33 and 3 at 3.39 Å), 7 Au (1 at 3.41, 3 at 3.63 and 3 at 3.79 Å) and 6 Ba at 4.19 Å [3 more Si at 4.10 Å]", "Au": "3 Si at 2.47 Å and 4 Ba (1 at 3.41 and 3 at 3.63 Å)", "Si": "3 Au at 2.47 Å and 4 Ba (1 at 3.33 and 3 at 3.39 Å)"}, "lowest_mixture_of_other_formulas": [{"formula": "Ba2AuSi3", "space_group": "Fddd", "share_of_atoms": 0.667, "formation_energy_eV_per_atom": -0.658, "structure_is_by_analogy": true}, {"formula": "BaAu2", "space_group": "P6/mmm", "share_of_atoms": 0.333, "formation_energy_eV_per_atom": -0.816, "structure_is_from": "the Materials Project"}], "energy_above_that_mixture_meV_per_atom": 13}, "notes_on_the_results": {"notes": ["Another structure of this formula, one from the Materials Project in space group P-6m2, lies 35 meV per atom above the crystal.", "The relaxed crystal is itself among the listed phases, one from Alexandria.", "No lower state came from starting with parallel or opposed spins."]}, "run_times": {"relaxation_and_ground_state": ["The learned potential PET-MAD, first guess at the structure, which DFT may not use (12 atoms): 20 s on 4 vCPUs (Intel Xeon).", "Our DFT code, r²SCAN single point, 8 runs (12 atoms): from 9 s (5×5×5 k-mesh, light settings) to 20 s (250 k-points) on 4 vCPUs (AMD EPYC), summing to 2.0 min.", "Our DFT code, r²SCAN single point, 5 runs (spin-polarised, light settings): from 19 s (12 atoms, 5×5×5 k-mesh) to 35 s (24 atoms, 64 k-points) on 16 vCPUs (AMD EPYC), summing to 2.1 min.", "Our DFT code, r²SCAN relaxation (12 atoms, 128 k-points, 5 steps): 10 s on 16 vCPUs (AMD EPYC).", "Our DFT code, r²SCAN single point with band energies (12 atoms, 128 k-points, bands at 58 k-points): 12 s on 16 vCPUs (AMD EPYC).", "Our DFT code, r²SCAN single point with density of states (12 atoms, 54 k-points, 432-point k-mesh for the density of states): 22 s on 4 vCPUs (AMD EPYC).", "Our DFT code, r²SCAN+SOC single point with density of states (12 atoms, 54 k-points, 432-point k-mesh for the density of states): 19 s on 16 vCPUs (AMD EPYC).", "Together these used 56 vCPU-minutes."]}}